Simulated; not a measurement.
{"formula": "Cr3RhIr4", "space_group": "I4/mmm", "property": "Bader charges", "method": {"name": "r²SCAN, with Bader's analysis of the density", "program": "our DFT code", "known_error": "In our tests on over 100 crystals, our DFT code's and VASP's mean charges of an element differed by 0.01 e in the median, and by about 0.3 e at most, in perchlorates, where our DFT code's match a calculation with all the electrons."}, "notes": ["Sites are numbered by element in the order of the structure's list, and are given only where an element's atoms differ by 0.05 e or more.", "A Bader charge is not an oxidation state: in a salt it's usually smaller, and in an alloy it also counts how the atoms share the space.", "Our own script averages the atoms' charges, and gives any maximum of the density on a bond between two like atoms of a non-metal or metalloid to those atoms.", "Electrons between the atoms, as in an electride, count as an atom's unless the density has a maximum there.", "The values leave out spin–orbit coupling.", "The remaining notes are on the crystal's structure and ground state.", "r²SCAN can give a metal moments that are too large, or that the real one lacks, and can choose the wrong order.", "r²SCAN's large moments on Cr made several metals' volumes over 5% too large in our tests."], "values": {"mean_charges_e": {"Cr": 1.0, "Rh": -0.15, "Ir": -0.71}, "charges_of_unlike_sites_e": {"Cr1": 1.09, "Cr2": 0.95}, "mean_basin_volumes_Å3": {"Cr": 9.4, "Rh": 13.9, "Ir": 16.8}}, "structure": {"cell": {"a": 3.806, "c": 15.09}, "sites": [["Cr", "2a", 0, 0, 0], ["Cr", "4e", 0, 0, 0.2485], ["Rh", "2b", 0, 0, 0.5], ["Ir", "8g", 0, 0.5, 0.1256]], "relaxed_in": "r²SCAN", "starting_structure": "a calculated one from the Alexandria database"}, "ground_state": {"method": "r²SCAN", "program": "our DFT code", "energy_above_hull_meV_per_atom": 0, "magnetic_order": "antiferromagnetic"}, "run_times": {"this_property": ["Our DFT code, r²SCAN single point with Bader charges (16 atoms, 392 k-points, spin-polarised): 38 s on 16 vCPUs (Intel Xeon)."]}}